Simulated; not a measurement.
{"formula": "Ca4GeN4", "space_group": "P2_1/c", "property": "point defect", "of": {"defect": "Ge on Ca's site", "site": ["Ca", "4e", 0.4222, 0.2443, 0.4557]}, "method": {"name": "r²SCAN supercell at one k-point, searched from several starting structures in PBEsol, corrected for its size, and set against HSE06's band edges", "program": "VASP 6.6.1, with our DFT code for the band edges and the permittivity, and pydefect 0.10.1 for the correction"}, "notes": ["The remaining notes are on the crystal's structure and ground state.", "The gap in r²SCAN is typically 20 to 30% too narrow, by our tests."], "caution": "Some of these results are doubtful; see the notes after them.", "values": {"host_band_gap_eV": 2.46, "stable_charges": null, "transition_levels": [{"charges": "+2/+1", "above_valence_band_eV": null, "below_conduction_band_eV": null}, {"charges": "+1/0", "above_valence_band_eV": null, "below_conduction_band_eV": null}], "formation_energy_with_fermi_level_at_valence_band_top_eV": {"+2": -0.34, "+1": null, "0": 3.02}, "formation_energy_with_fermi_level_in_mid_gap_eV": null, "growth_for_these_energies": {"favours_the_defect": "most", "chemical_potentials_from_elements_at_0_K_eV": {"Ge": -0.84, "Ca": -0.99}, "in_equilibrium_with": ["N₂ gas at 1000 K and 1 bar", "solid Ca₃GeN₃ from OQMD"]}, "opposite_growth": {"chemical_potentials_from_elements_at_0_K_eV": {"Ge": -1.2, "Ca": -0.9}, "in_equilibrium_with": ["N₂ gas at 1000 K and 1 bar", "solid Ca₇GeN₆ from the Materials Project"], "adds_to_formation_energy_eV": 0.45}, "unpaired_electrons": {"+2": 0, "+1": 1, "0": 0}}, "structure": {"cell": {"a": 9.232, "b": 6.027, "c": 11.107, "beta": 116.35}, "sites": [["Ca", "4e", 0.0476, 0.0766, 0.3793], ["Ca", "4e", 0.155, 0.0837, 0.1547], ["Ca", "4e", 0.3533, 0.656, 0.2303], ["Ca", "4e", 0.4222, 0.2443, 0.4557], ["Ge", "4e", 0.2304, 0.6405, 0.4473], ["N", "4e", 0.0884, 0.7466, 0.5144], ["N", "4e", 0.1643, 0.0846, 0.8135], ["N", "4e", 0.3024, 0.612, 0.8839], ["N", "4e", 0.4036, 0.5188, 0.6096]], "relaxed_in": "r²SCAN", "starting_structure": "a measured one from the Crystallography Open Database"}, "ground_state": {"method": "r²SCAN", "program": "our DFT code", "energy_above_hull_meV_per_atom": 0, "magnetic_order": "none"}, "notes_on_the_results": {"notes": ["Charges from +2 to 0 were calculated, in a supercell of 72 atoms whose images lie 11.0 Å apart. There, at one mean-value k-point, away from Γ, VASP relaxed 13 defect structures with PBEsol, and then, with r²SCAN, the best at each charge that the defect held. A relaxation stops, often at its first step in the second functional, once it is predicted to gain under 4 meV more in the first or 8 meV in the second, and that gain is counted. One that runs out of steps may have up to 50 meV left. The size correction (after Kumagai and Oba) uses a static permittivity of 13.9 to 17.0 by axis. Of three sites it is on the one that is lowest at a charge of +2, by 0.00 and 0.43 eV in PBEsol. Its other charges were started only there, and on another site its levels may differ. Of the four sites that Ca has, only three were calculated.", "Aligned by the mean electrostatic potential, HSE06's valence-band top lies 0.52 eV below r²SCAN's, and its conduction-band bottom 0.10 eV above r²SCAN's, whose gap is 1.84 eV with the supercell's settings. Unless it is said below, a deep level stays put while those edges move, so its depth changes by that edge's shift.", "The charges' crossing (+2/0) lies 1.68 eV above the valence-band top.", "At a charge of +2, it has 4 N at 1.92 to 1.97 Å, where Ca had 5 N at 2.38 to 2.50 Å (of which 1 N is now 3.17 Å away), and lies 0.3 Å off the site, and one N atom has moved 0.7 Å towards the defect's site. At a charge of 0, it has 3 N at 2.03 to 2.13 Å, where Ca had 5 N at 2.38 to 2.50 Å (of which 2 N are now 2.90 to 3.10 Å away), and lies 0.5 Å off the site. At a charge of +1 the defect has the localised electron. 26% of its orbital is on one Ge, with 41% in all on three N nearby. The Ge's 4 bonds to N, of 1.92 to 1.97 Å, lengthen by between 0.01 and 0.59 Å. The Ge moves 0.20 Å relative to those neighbours. Another bond of 2.09 Å, between one Ge and one N, shortens by 0.16 Å.", "The following capture's numbers are only for information, and aren't settled, since the energy of one of its two charges isn't. At a charge of +1 the defect can capture a hole from the valence-band top, which frees 1.57 eV. The atoms then move, by 4.2 amu^½ Å in mass-weighted distance, and give 1.15 eV to phonons, so the emission peaks at 0.42 eV. Of that relaxation, 0.23 eV is the correction for the cell's size, mostly for the ions' polarisation beyond it. The motion and its forces are only those within the cell. By the forces that set off that motion, the phonons' mean energy is 35 meV, and so the Huang–Rhys factor is 33. That makes the band 0.47 eV wide at half its height in the cold, and 0.61 eV at 300 K. The two states' parabolas cross 0.04 eV up, which is the classical barrier to capture without light. Any error in HSE06's gap passes into these energies.", "No run was made at a negative charge, since the search stops where PBEsol shows no level of the defect's own for more electrons, so such a state isn't ruled out.", "At a charge of +1 the electron is loosely trapped. In our tests such ones came out up to 1.1 eV deeper than in HSE06, so that charge's energy and levels aren't settled. That charge may be the lowest in mid-gap, so the energy there isn't settled.", "These numbers aren't settled, and are only for information. The charges that came out stable are +2, +1 and 0. With the Fermi level at the valence-band top, the formation energy came out at 1.23 eV at a charge of +1. A localised carrier's energy is from an orbital of the distorted cell without it, and moves with its band edge from r²SCAN to HSE06. Counted from the valence-band top, the runs put the level (+2/+1) at 1.57 eV and the level (+1/0) at 1.79 eV. In mid-gap the formation energy came out at 2.12 eV.", "N₂ is taken as no richer than at 1000 K and 1 bar, and all else is at 0 K. With the Fermi level less than 0.17 eV above the valence-band top its energy is below zero, so it would form until it had pushed the Fermi level back.", "Only the nearest neighbours are listed, so longer bonds may be left out. HSE06 often makes so wide a gap too narrow, by a few tenths of an eV or, in the widest, by over 2 eV, so levels may lie further from one edge or both than is given, and one just inside the true gap may be missed. The edges' error also passes into the formation energies of charged states, and of those with a shallow or localised carrier."], "on_the_method": {"known_error": "This sort of defect wasn't checked systematically, but donors' levels deeper than 0.1 eV were 0.4 eV from measured ones on average, and anion vacancies' 0.6 eV; formation energies were 0.5 eV off for Schottky and Frenkel pairs, nearly all in halides, and a like calculation of neutral oxygen vacancies was 0.8 eV off."}}, "run_times": {"this_property": ["Our DFT code, r²SCAN single point (36 atoms, 16 k-points): 25 s on 4 vCPUs (Intel Xeon 6975P-C).", "Our DFT code, HSE06 single point (36 atoms, 16 k-points): 2.5 min on 32 vCPUs (Intel Xeon).", "Our DFT code, r²SCAN single point with band energies (36 atoms, 50 k-points, bands at 4 k-points): 47 s on 4 vCPUs (Intel Xeon 6975P-C).", "Our DFT code, r²SCAN DFPT Γ-point phonons, permittivity and Born charges with their ground state (36 atoms, 36 k-points, further k-points of its own for the field's response): 10 s on one H100 GPU.", "pydefect, finite-size charge corrections, 13 runs: 2 to 4 s each on 4 vCPUs (AMD EPYC), summing to 35 s.", "Its runs, timed or not, include those on the perfect crystal, and any on an element, but not those behind its hull of competing phases."]}}